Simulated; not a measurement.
{"material": "Y₃Ge₅ on GaN(000-1)", "family": "contacts to nitride semiconductors", "design": {"semiconductor": "GaN", "face": "(000-1)", "contact": "Y3Ge5"}, "name": "Y₃Ge₅ on GaN(000-1)", "semiconductor": "GaN", "semiconductor_face": "(000-1)", "contact": "Y3Ge5", "contact_structure": "AlB₂ type with ordered vacancies", "contact_space_group": "P-62m", "spin": "none, so any magnetic order is left out", "terminating_element": null, "segregated_element": null, "method": "Periodic cells of alternating semiconductor and contact, each with two interfaces and its own orientation of the contact, which takes the strain. The learned potential PET-MAD chose each cell's endings and arrangement. Our DFT code then relaxed all but the semiconductor's middle in r²SCAN (PAW, 480 eV). A barrier joins r²SCAN's Fermi level to the bulk's HSE06 band edges through the electrostatic potential in that middle, with spin–orbit coupling in the valence edge. It is the named face's, and the interface energy is the mean of that face's and the opposite one's. The interface energy is against the bulk semiconductor and the strained contact, whose strain energy is the learned potential's, at the chemical potentials given, which are in the middle of any range that is left free, and against the pure element for any added atoms. That with no reservoir has each cell at the potentials that favour it least, of those that the two crystals allow. A relaxation has settled once its forces are under 0.12 eV/Å and the next step promises under 0.03 eV, or once they are under 0.35 eV/Å and two steps have gained under 0.03 eV.", "check_against_measurements": {"summary": "This method failed its comparison with measurements on such contacts. Against published electron barriers of 13 contacts on GaN and AlN, it was 1.16 eV off (root mean square), though studies of n-type and p-type layers differ by more than that among themselves. Within one study, the difference between two contacts was 1.00 eV off, which is worse than the 0.42 eV of predicting none. AlGaN₂, BN, most compounds and interface energies are unchecked. That comparison came before the search was made to favour stoichiometric faces, and a rerun of most of its cases was still worse than predicting none. The calculated gaps of GaN and AlN are 3.15 and 5.61 eV, against a measured 3.43 (Liu et al., MRS Proceedings) and 6.02 (Physical Review B 82, 075208, 2010). So these values are this method's, and aren't known to be a real contact's.", "properties": {}}, "notes": ["on this polar face the barrier is rough, as the potential's slope in the semiconductor's middle is followed in a straight line to the face", "every interface is clean and at 0 K; the search lets the outer 3 to 4 Å of each crystal mix, which for a reactive metal can take up most or all of the contact, as that may be only 11 Å thick", "the search is short and can miss the lowest arrangement, and the barriers have no image lowering or band bending", "the k-mesh is shifted to leave out the zone's centre, so states at a band's very edge aren't sampled; a negative barrier means that the Fermi level lies in the band, and its size is rough", "VASP supplied the band edges' small steps from the k-mesh to the true extrema, and the spin–orbit shift", "in choosing the cells, any more or less N than a stoichiometric face has was priced at whichever end of the semiconductor's range of chemical potentials favours it least", "the search could add or remove outer atoms, so the element that meets the contact needn't be the one that usually ends this face"], "caution": "Some of these results are doubtful; see the notes after them.", "electron_barrier_eV": 0.69, "hole_barrier_eV": 2.46, "hse06_band_gap_eV": 3.15, "interface_energy_J_per_m2": 0.5, "interface_energy_with_no_reservoir_J_per_m2": 1.25, "values_are": "means over the cells", "cells_without_a_result": 0, "barrier_standard_error_eV": 0.27, "barrier_standard_error_is": "from the 0.27 eV by which such a contact's cells usually scatter", "chemical_potentials_against_the_elements_eV": {"Ga": -0.65, "N": -0.65, "Y": -1.02, "Ge": -0.61}, "cells": [{"contact_face": "(10-10)", "contact_strains_percent": [5.9, 1.1], "area_angstrom2": 61.6, "formula": "Ga62Ge20N63Y17", "electron_barrier_eV": 0.69, "hole_barrier_eV": 2.46, "interface_energy_J_per_m2": 0.5, "rough_electron_barrier_at_the_opposite_face_eV": 1.25, "k_mesh": [4, 4, 1], "largest_force_eV_per_angstrom": 0.176, "relaxation_settled": true, "thickest_mixed_layer_angstrom": 2.3, "contact_atoms": 37, "contact_atoms_over_3.6_angstrom_from_the_semiconductors": 21, "structure_from_the_learned_potential": {"lattice_angstrom": [[6.377, 5.523, 0.0], [-7.971, 2.761, 0.0], [0.835, -2.618, 37.861]], "species": ["Y", "Y", "Ge", "Ge", "Ge", "Ge", "Ga", "Y", "Y", "Y", "N", "N", "N", "N", "N", "Ga", "N", "N", "Ga", "Ga", "Ga", "Ga", "Ga", "N", "Ga", "Ga", "N", "Ga", "N", "N", "N", "N", "N", "Ga", "Ga", "Ga", "Ga", "Ga", "Ga", "Ga", "Ga", "Ga", "Ga", "N", "N", "N", "N", "N", "N", "N", "Ga", "Ga", "Ga", "Ga", "Ga", "Ga", "Ga", "N", "N", "N", "N", "N", "N", "N", "Ga", "Ga", "Ga", "Ga", "Ga", "Ga", "Ga", "N", "N", "N", "N", "N", "N", "N", "Ga", "Ga", "Ga", "Ga", "Ga", "Ga", "Ga", "N", "N", "N", "N", "N", "N", "N", "Ga", "Ga", "Ga", "Ga", "Ga", "Ga", "Ga", "N", "N", "N", "N", "N", "N", "N", "Ga", "Ga", "Ga", "Ga", "Ga", "Ga", "Ga", "N", "N", "N", "N", "N", "N", "N", "Ga", "Ga", "Ga", "Ga", "Ga", "Ga", "Ga", "N", "N", "N", "N", "N", "N", "N", "Y", "Y", "Y", "Y", "Ge", "Ge", "Ge", "Ge", "Ge", "Ge", "Y", "Y", "Y", "Y", "Ge", "Ge", "Ge", "Ge", "Y", "Y", "Ge", "Ge", "Ge", "Ge", "Ge", "Ge", "Y", "Y"], "cartesian_positions_angstrom": [[-4.427, 6.084, -15.191], [-0.197, 4.806, -15.072], [-2.138, 6.18, -13.33], [2.228, 5.266, -13.376], [-3.71, 1.822, -14.788], [-7.04, 4.596, -14.807], [-2.94, 3.746, -13.245], [5.032, 6.223, -13.454], [0.11, 5.788, -11.333], [1.846, 2.794, -11.593], [-1.541, 6.573, -9.989], [-1.401, 0.994, -11.206], [-3.108, 3.806, -11.126], [0.196, 3.772, -10.522], [3.376, 3.78, -10.218], [-1.499, 2.836, -10.607], [1.882, 6.583, -10.065], [-6.244, 3.704, -10.18], [-2.99, 5.778, -10.982], [-4.567, 2.867, -10.453], [6.448, 5.6, -10.5], [3.225, 5.558, -11.018], [0.169, 3.759, -8.49], [-1.536, 2.771, -8.717], [3.325, 3.706, -8.25], [-6.27, 3.76, -8.126], [-3.109, 5.502, -7.473], [1.708, 6.454, -8.12], [6.448, 5.612, -7.496], [3.289, 5.527, -7.484], [-4.687, 2.795, -7.507], [1.657, 2.849, -7.597], [0.077, 5.502, -7.567], [-2.905, 3.59, -7.631], [-1.544, 1.15, -7.685], [-1.531, 6.478, -8.076], [-4.792, 2.764, -5.49], [-3.19, 5.554, -5.475], [-1.631, 2.742, -5.531], [0.018, 5.48, -5.566], [0.036, 0.005, -5.479], [1.579, 2.792, -5.583], [3.186, 5.506, -5.496], [-6.369, 3.717, -4.904], [3.167, 3.676, -4.89], [-3.22, 3.705, -4.847], [-1.558, 6.438, -4.907], [-1.586, 0.879, -4.852], [-0.016, 3.665, -4.902], [1.587, 6.437, -4.902], [-6.377, 3.682, -2.917], [3.188, 3.682, -2.917], [-3.188, 3.682, -2.917], [-1.594, 6.443, -2.917], [-1.594, 0.92, -2.917], [0.0, 3.682, -2.917], [1.594, 6.443, -2.917], [-4.783, 2.761, -2.277], [-3.188, 5.522, -2.277], [-1.594, 2.761, -2.277], [0.0, 5.522, -2.277], [0.0, 0.0, -2.277], [1.594, 2.761, -2.277], [3.188, 5.522, -2.277], [-4.783, 2.761, -0.32], [-3.188, 5.522, -0.32], [-1.594, 2.761, -0.32], [0.0, 5.522, -0.32], [0.0, 0.0, -0.32], [1.594, 2.761, -0.32], [3.188, 5.522, -0.32], [-6.377, 3.682, 0.32], [3.188, 3.682, 0.32], [-3.188, 3.682, 0.32], [-1.594, 6.443, 0.32], [-1.594, 0.92, 0.32], [0.0, 3.682, 0.32], [1.594, 6.443, 0.32], [-6.377, 3.682, 2.277], [3.188, 3.682, 2.277], [-3.188, 3.682, 2.277], [-1.594, 6.443, 2.277], [-1.594, 0.92, 2.277], [0.0, 3.682, 2.277], [1.594, 6.443, 2.277], [-4.783, 2.761, 2.917], [-3.188, 5.522, 2.917], [-1.594, 2.761, 2.917], [0.0, 5.522, 2.917], [0.0, 0.0, 2.917], [1.594, 2.761, 2.917], [3.188, 5.522, 2.917], [-4.781, 2.758, 4.864], [-3.189, 5.523, 4.861], [-1.59, 2.768, 4.864], [0.002, 5.522, 4.858], [-0.004, 0.002, 4.863], [1.594, 2.769, 4.863], [3.189, 5.53, 4.859], [-6.378, 3.684, 5.497], [3.191, 3.692, 5.508], [-3.189, 3.681, 5.514], [-1.591, 6.438, 5.51], [-1.598, 0.928, 5.514], [0.002, 3.689, 5.529], [1.591, 6.436, 5.522], [-6.384, 3.685, 7.426], [-1.605, 0.945, 7.452], [-1.593, 6.421, 7.443], [3.196, 3.708, 7.443], [1.59, 6.426, 7.461], [0.01, 3.696, 7.475], [-3.185, 3.679, 7.456], [-1.609, 8.27, 8.044], [1.618, 2.764, 8.079], [-4.795, 2.747, 8.07], [-1.582, 2.782, 8.127], [3.191, 5.542, 8.14], [-3.202, 5.525, 8.096], [-0.0, 5.533, 8.174], [-1.628, 8.204, 9.945], [1.67, 2.734, 10.002], [-4.876, 2.758, 9.973], [-1.556, 2.834, 10.075], [3.264, 5.571, 10.087], [-3.261, 5.5, 10.019], [-0.04, 5.556, 10.132], [-6.445, 3.646, 10.656], [-3.243, 3.663, 10.682], [3.196, 3.751, 10.825], [0.128, 3.662, 10.786], [-1.538, 0.985, 10.764], [-1.67, 6.426, 10.774], [1.631, 6.445, 10.914], [0.066, 1.38, 12.381], [-3.702, 2.449, 12.538], [1.552, 4.53, 12.457], [-2.66, 6.131, 12.852], [-5.262, 4.802, 13.62], [-1.26, 3.632, 13.667], [-6.136, 2.433, 14.535], [4.162, 6.121, 14.464], [3.28, 3.849, 15.202], [-0.622, 5.4, 15.174], [0.618, 2.629, 15.675], [-3.34, 3.996, 15.749], [1.809, 5.942, 16.746], [-2.229, 7.317, 16.785], [-1.87, 1.796, 16.954], [-5.868, 3.223, 17.062], [-0.938, 4.553, 17.885], [3.082, 3.242, 18.056], [-3.527, 3.362, 19.093], [0.387, 2.044, 19.088], [3.975, 5.845, 18.947], [-0.074, 6.981, 18.836], [-1.073, 4.174, 20.744], [2.927, 2.787, 20.802], [-1.87, 1.675, 21.126], [-5.921, 3.103, 20.876], [-2.29, 7.004, 20.823], [1.638, 5.651, 20.908]]}, "structure_relaxed_in_r2scan": {"lattice_angstrom": [[6.377, 5.523, 0.0], [-7.971, 2.761, 0.0], [1.012, -2.922, 37.866]], "species": ["Y", "Y", "Ge", "Ge", "Ge", "Ge", "Ga", "Y", "Y", "Y", "N", "N", "N", "N", "N", "Ga", "N", "N", "Ga", "Ga", "Ga", "Ga", "Ga", "N", "Ga", "Ga", "N", "Ga", "N", "N", "N", "N", "N", "Ga", "Ga", "Ga", "Ga", "Ga", "Ga", "Ga", "Ga", "Ga", "Ga", "N", "N", "N", "N", "N", "N", "N", "Ga", "Ga", "Ga", "Ga", "Ga", "Ga", "Ga", "N", "N", "N", "N", "N", "N", "N", "Ga", "Ga", "Ga", "Ga", "Ga", "Ga", "Ga", "N", "N", "N", "N", "N", "N", "N", "Ga", "Ga", "Ga", "Ga", "Ga", "Ga", "Ga", "N", "N", "N", "N", "N", "N", "N", "Ga", "Ga", "Ga", "Ga", "Ga", "Ga", "Ga", "N", "N", "N", "N", "N", "N", "N", "Ga", "Ga", "Ga", "Ga", "Ga", "Ga", "Ga", "N", "N", "N", "N", "N", "N", "N", "Ga", "Ga", "Ga", "Ga", "Ga", "Ga", "Ga", "N", "N", "N", "N", "N", "N", "N", "Y", "Y", "Y", "Y", "Ge", "Ge", "Ge", "Ge", "Ge", "Ge", "Y", "Y", "Y", "Y", "Ge", "Ge", "Ge", "Ge", "Y", "Y", "Ge", "Ge", "Ge", "Ge", "Ge", "Ge", "Y", "Y"], "cartesian_positions_angstrom": [[-4.71, 6.348, -15.122], [-0.267, 5.307, -14.953], [-2.565, 5.449, -13.171], [2.361, 5.232, -13.055], [-3.918, 1.696, -14.555], [-7.381, 5.058, -14.732], [-1.845, 3.059, -13.408], [5.354, 5.702, -13.605], [-0.096, 5.659, -11.144], [1.59, 2.662, -11.347], [-1.698, 6.541, -9.963], [-1.626, 0.92, -10.048], [-3.138, 3.702, -10.043], [-0.039, 3.638, -10.197], [3.192, 3.658, -10.102], [-1.627, 2.688, -10.808], [1.656, 6.449, -9.971], [-6.367, 3.622, -10.032], [-3.166, 5.551, -10.715], [-4.732, 2.756, -10.23], [6.343, 5.545, -10.822], [3.184, 5.511, -10.699], [-0.0, 3.676, -8.226], [-1.567, 2.754, -7.475], [3.187, 3.66, -8.155], [-6.408, 3.702, -8.08], [-3.196, 5.527, -7.442], [1.593, 6.403, -8.035], [6.37, 5.541, -7.428], [3.197, 5.493, -7.449], [-4.775, 2.768, -7.472], [1.581, 2.781, -7.486], [-0.018, 5.497, -7.47], [-3.134, 3.699, -8.044], [-1.602, 0.913, -8.098], [-1.605, 6.469, -8.076], [-4.781, 2.764, -5.506], [-3.195, 5.526, -5.5], [-1.579, 2.76, -5.514], [-0.008, 5.508, -5.518], [0.0, 0.005, -5.492], [1.589, 2.772, -5.53], [3.193, 5.512, -5.504], [-6.372, 3.69, -4.87], [3.182, 3.677, -4.861], [-3.182, 3.678, -4.87], [-1.594, 6.442, -4.865], [-1.598, 0.922, -4.862], [0.003, 3.679, -4.861], [1.59, 6.44, -4.876], [-6.377, 3.682, -2.917], [3.188, 3.682, -2.917], [-3.188, 3.682, -2.917], [-1.594, 6.443, -2.917], [-1.594, 0.92, -2.917], [0.0, 3.682, -2.917], [1.594, 6.443, -2.917], [-4.783, 2.761, -2.277], [-3.188, 5.522, -2.277], [-1.594, 2.761, -2.277], [0.0, 5.522, -2.277], [0.0, 0.0, -2.277], [1.594, 2.761, -2.277], [3.188, 5.522, -2.277], [-4.783, 2.761, -0.32], [-3.188, 5.522, -0.32], [-1.594, 2.761, -0.32], [0.0, 5.522, -0.32], [0.0, 0.0, -0.32], [1.594, 2.761, -0.32], [3.188, 5.522, -0.32], [-6.377, 3.682, 0.32], [3.188, 3.682, 0.32], [-3.188, 3.682, 0.32], [-1.594, 6.443, 0.32], [-1.594, 0.92, 0.32], [0.0, 3.682, 0.32], [1.594, 6.443, 0.32], [-6.377, 3.682, 2.277], [3.188, 3.682, 2.277], [-3.188, 3.682, 2.277], [-1.594, 6.443, 2.277], [-1.594, 0.92, 2.277], [0.0, 3.682, 2.277], [1.594, 6.443, 2.277], [-4.783, 2.761, 2.917], [-3.188, 5.522, 2.917], [-1.594, 2.761, 2.917], [0.0, 5.522, 2.917], [0.0, 0.0, 2.917], [1.594, 2.761, 2.917], [3.188, 5.522, 2.917], [-4.783, 2.754, 4.867], [-3.191, 5.518, 4.867], [-1.59, 2.763, 4.871], [0.003, 5.516, 4.865], [-0.006, -0.003, 4.87], [1.594, 2.765, 4.869], [3.189, 5.527, 4.865], [-6.377, 3.68, 5.493], [3.19, 3.689, 5.503], [-3.191, 3.676, 5.507], [-1.591, 6.432, 5.5], [-1.598, 0.925, 5.514], [0.003, 3.684, 5.524], [1.592, 6.436, 5.519], [-6.381, 3.68, 7.435], [-1.606, 0.939, 7.472], [-1.588, 6.42, 7.445], [3.187, 3.704, 7.451], [1.593, 6.421, 7.475], [0.01, 3.688, 7.488], [-3.187, 3.666, 7.456], [-1.604, 8.267, 8.035], [1.616, 2.753, 8.081], [-4.794, 2.744, 8.078], [-1.586, 2.782, 8.118], [3.191, 5.533, 8.144], [-3.202, 5.515, 8.063], [0.001, 5.527, 8.158], [-1.621, 8.207, 9.954], [1.66, 2.721, 10.032], [-4.867, 2.751, 10.001], [-1.562, 2.828, 10.096], [3.262, 5.56, 10.129], [-3.255, 5.484, 9.984], [-0.036, 5.539, 10.14], [-6.444, 3.631, 10.676], [-3.246, 3.666, 10.706], [3.205, 3.715, 10.805], [0.118, 3.662, 10.763], [-1.52, 0.982, 10.711], [-1.676, 6.415, 10.731], [1.618, 6.442, 10.902], [0.026, 1.335, 12.45], [-3.799, 2.463, 12.618], [1.542, 4.54, 12.52], [-2.792, 6.045, 12.752], [-5.319, 4.819, 13.738], [-1.283, 3.641, 13.721], [-6.104, 2.587, 14.811], [4.056, 5.799, 13.97], [3.268, 3.914, 15.344], [-0.644, 5.39, 15.278], [0.612, 2.657, 15.791], [-3.376, 4.044, 15.856], [1.799, 6.031, 16.858], [-2.214, 7.416, 16.81], [-1.88, 1.852, 17.092], [-5.865, 3.306, 17.346], [-0.958, 4.531, 17.748], [3.152, 3.487, 18.447], [-3.43, 3.492, 19.279], [0.335, 2.237, 19.28], [3.946, 6.016, 19.096], [-0.208, 6.83, 18.933], [-1.108, 4.238, 21.192], [3.017, 2.916, 21.038], [-1.895, 1.563, 21.42], [-5.941, 3.128, 20.852], [-2.282, 7.124, 21.035], [1.64, 5.674, 21.091]]}}], "notes_on_the_results": {"notes": ["in its cell the two crystals have mixed, so the interface isn't abrupt: the barrier there is that of the mixed layer found, and not of the contact's own crystal and face, and the interface energy includes the heat of that reaction, as far as this thin cell and short search let it go", "the search could add or remove atoms at the chemical potentials given, as if from a reservoir, and the interface energy includes what that gained; had the two crystals been their only source, with pure elements left over, the same cells would give 1.25 J/m², or less if those elements reacted in turn"]}, "run_times": ["structure search with the learned potential PET-MAD (162 atoms): 650 s on 16 vCPUs (AMD EPYC).", "r²SCAN relaxation in our DFT code (162 atoms): 424 s on 16 vCPUs (AMD EPYC).", "r²SCAN single point in our DFT code (162 atoms): 968 s on 16 vCPUs (AMD EPYC)."]}